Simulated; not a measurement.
{"formula": "Y2Si2O7", "space_group": "C2/m", "property": "point defect", "of": {"defect": "C on O's site", "site": ["O", "2c", 0, 0, 0.5]}, "method": {"name": "r²SCAN supercell at one k-point, searched from several starting structures in PBEsol, corrected for its size, and set against HSE06's band edges", "program": "VASP 6.6.1, with our DFT code for the band edges and the permittivity, and pydefect 0.10.1 for the correction", "known_error": "Twenty-four acceptors' levels were 0.26 eV from measured ones on average, and mostly too deep; formation energies were 0.5 eV off for Schottky and Frenkel pairs, nearly all in halides, and a like calculation of neutral oxygen vacancies was 0.8 eV off."}, "notes": ["Each charge's spin was chosen in PBEsol, at a k-point that splits degenerate levels, so a higher one may be the true one. Only the nearest neighbours are listed, so longer bonds may be left out.", "The remaining notes are on the crystal's structure and ground state.", "The gap in r²SCAN is typically 20 to 30% too narrow, by our tests."], "caution": "Some of these results are doubtful; see the notes after them.", "structure": {"cell": {"a": 6.884, "b": 8.992, "c": 4.732, "beta": 101.8}, "sites": [["Y", "4g", 0, 0.3065, 0], ["Si", "4i", 0.2179, 0, 0.4128], ["O", "2c", 0, 0, 0.5], ["O", "4i", 0.3798, 0, 0.7144], ["O", "8j", 0.2357, 0.1489, 0.2224]], "relaxed_in": "r²SCAN", "starting_structure": "a measured one from the Crystallography Open Database"}, "values": {"stable_charges": null, "transition_levels": null, "formation_energy_with_fermi_level_at_valence_band_top_eV": null, "formation_energy_with_fermi_level_in_mid_gap_eV": null}, "ground_state": {"method": "r²SCAN", "program": "our DFT code", "energy_above_hull_meV_per_atom": 0, "magnetic_order": "none"}, "notes_on_the_results": {"notes": ["Charges from +4 to −2 were calculated, in a supercell of 66 atoms whose images lie 9.5 Å apart. There, at one mean-value k-point, away from Γ, VASP relaxed 21 defect structures with PBEsol, and then, with r²SCAN, the best at each charge that the defect held. A relaxation stops, often at its first step in the second functional, once it is predicted to gain under 4 meV more in the first or 8 meV in the second, and that gain is counted. One that runs out of steps may have up to 50 meV left. The size correction (after Kumagai and Oba) uses a static permittivity of 8.1 to 9.4 by axis. Of three sites it is on the one that is lowest at a charge of −2, by 1.10 and 1.14 eV in PBEsol. Its other charges were started only there, and on another site its levels may differ.", "The band edges are HSE06's, by our DFT code, 6.6 eV apart. Aligned by the mean electrostatic potential, HSE06's valence-band top lies 0.82 eV below r²SCAN's, and its conduction-band bottom 0.33 eV above r²SCAN's, whose gap is 5.44 eV with the supercell's settings. Unless it is said below, a deep level stays put while those edges move, so its depth changes by that edge's shift.", "The defect's levels aren't settled, since at a charge of +4 the whole cell rearranged. Started from the same rearrangement, the perfect supercell gains nothing that matters in PBEsol, so the rearrangement is the defect's own, and reaches too far for this cell.", "The study goes on without counting those runs of the defect, so none of the numbers below is settled. That leaves no calculated state at a charge of +4, though one there may be stable. It may lie far lower, so any formation energy below may be far too high, and any charge beyond those that were calculated is a guess. As the Fermi level rises through the gap, the defect's charge goes from +3 to 0, then −1, then −2. (+3/0) lies 2.26 eV above the valence-band top and 4.34 eV below the conduction-band bottom. It takes more than one electron at once (negative U), and there the charge +2 lies 0.67 eV higher and +1 lies 0.60 eV higher. (0/−1) lies 3.78 eV above the valence-band top and 2.82 eV below the conduction-band bottom. (−1/−2) lies 4.56 eV above the valence-band top and 2.04 eV below the conduction-band bottom.", "At a charge of −2, it has 2 Si at 1.75 Å, where O had 2 Si at 1.64 Å, and lies 0.8 Å off the site. At a charge of −1, with one unpaired electron and 68% of the atoms' spin on one C, it has 2 Si at 1.78 Å, where O had 2 Si at 1.64 Å, and lies 0.7 Å off the site. At a charge of 0, with two unpaired electrons and 72% of the atoms' spin on one C, it has 2 Si at 1.79 Å, where O had 2 Si at 1.64 Å. At a charge of +3, with one unpaired electron and 80% of the atoms' spin on one C and one O, it has 1 O at 1.20 Å, where O had 2 Si at 1.64 Å, and lies 1.4 Å off the site, and 2 Si atoms have moved 0.9 to 1.1 Å away from the defect's site.", "Formation energy, not settled: 3.67 eV with the Fermi level in mid-gap (−3.10 eV at the valence-band top and −1.18 eV at the conduction-band bottom), under the conditions of growth that favour the defect most, with chemical potentials, counted from the elements at 0 K, of 0.00 eV for C and −4.36 eV for O, in equilibrium with elemental C, solid Y₂SiO₅ from the Materials Project and solid SiC from the Materials Project. Where the energy is below zero, the defect would form until it had moved the Fermi level.", "At a charge of −1 the defect can capture a hole from the valence-band top, which frees 3.78 eV. Its luminescence isn't settled, since its levels aren't, so these numbers are only for information. The atoms then move, by 5.1 amu^½ Å in mass-weighted distance, and give 1.56 eV to phonons, so the emission peaks at 2.22 eV. Of that relaxation, 0.42 eV is the correction for the cell's size, mostly for the ions' polarisation beyond it. The motion and its forces are only those within the cell. By the forces that set off that motion, the phonons' mean energy is 58 meV, and so the Huang–Rhys factor is 27. That makes the band 0.71 eV wide at half its height in the cold, and 0.79 eV at 300 K. The two states' parabolas cross 0.79 eV up, which is the classical barrier to capture without light. Any error in HSE06's gap passes into these energies.", "At a charge of +4 at least one starting structure didn't settle, or rearranged the whole cell, and is left out.", "These further numbers aren't settled. A state at a charge of +4 isn't counted, since the whole cell rearranged. If it is counted, then by r²SCAN's own states, at +4, +3, +2, +1, 0, −1 and −2, (+4/0) lies 2.43 eV above the valence-band top."]}, "run_times": {"this_property": ["Our DFT code, r²SCAN single point (11 atoms, 75 k-points): 4 s on 4 vCPUs (AMD EPYC).", "Our DFT code, HSE06 single point with band energies (11 atoms, 36 k-points, bands at 2 k-points): 18 s on 16 vCPUs (AMD EPYC).", "Our DFT code, r²SCAN single point with band energies (11 atoms, 150 k-points, bands at 4 k-points): 4 s on 4 vCPUs (AMD EPYC).", "Our DFT code, r²SCAN DFPT Γ-point phonons, permittivity and Born charges with their ground state (11 atoms, 75 k-points, 75-point k-mesh for the density and further k-points of its own for the field's response): 20 s on 16 vCPUs (AMD EPYC).", "pydefect, finite-size charge corrections, 25 runs: 2 to 4 s each on 4 vCPUs (AMD EPYC), summing to 84 s.", "Its runs, timed or not, include those on the perfect crystal, and any on an element, but not those behind its hull of competing phases."]}}